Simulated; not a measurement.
{"formula": "Zn5Ga2Al4", "space_group": "C2/m", "property": "optical response and colour of a metal", "method": {"name": "r²SCAN", "program": "dft", "known_error": "In our tests on 21 metals, its reflectance near 633 nm missed the measured one by 4 percentage points in the median, but by 19 to 28 in copper, TiN and AuAl₂, and in an earlier test by 38 in VN."}, "notes": ["The spectrum is that of independent particles, without local fields or spin–orbit coupling. The free electrons' damping isn't calculated, but taken as 0.1 eV. The transitions between bands are smeared by 0.1 eV, and their lifetimes, which would smooth peaks and dips, are left out.", "A reflectance is a flat surface's at normal incidence, and the colour is that of its mirror reflection in daylight. They and ε are means over polarisations. The film is free-standing and has that mean ε, and the sunlight is AM1.5G. The sphere is far smaller than the wavelength, and a value for a range is a mean over photon energy.", "The lowest plasmon is taken as the first energy at which ε₁ rises through zero with an ε₂ under 2, or under 5 if that zero is sharp. The strongest peak of energy loss can lie far higher. Over 8 eV ε₁ often grazes zero, so the plasmon can be many eV wide, and another zero could have counted. Its energy hasn't been tested against measurement."], "caution": "The crystal's structure or ground state is in some doubt; see the notes after the results.", "values": {"unscreened_plasma_energy_of_free_electrons_eV": 6.6, "least_unscreened_plasma_energy_over_polarisations_eV": 5.61, "polarisation_of_plasmon_and_onset": "in the direction in which the crystal conducts best", "lowest_plasmon_eV": 13.69, "interband_onset_eV": null, "reflectance_percent": {"450 nm": 82, "550 nm": 83, "633 nm": 83, "650 nm": 82}, "permittivity_at_633_nm": {"ε1": -38, "ε2": 33}, "interband_ε2": {"0.5 eV": 173, "0.75 eV": 137, "1 eV": 89, "1.25 eV": 72, "1.5 eV": 57, "2 eV": 31, "3 eV": 11, "5 eV": 2.1}, "plasmonic_quality_−ε1/ε2_at_633_nm": 1.2, "colour_CIELAB": {"L*": 93, "a*": 0, "b*": 0, "C*": 0}, "sunlight_absorbed_by_an_opaque_piece_percent": 17, "daylight_through_a_10_nm_film_percent": 10, "width_of_hyperbolic_range_eV": 0.0, "absorption_of_a_small_sphere_in_water_um2_per_um3": {"400 to 700 nm": 5.3, "700 to 1350 nm": 1.5}, "mean_interband_ε2_from_800_to_2500_nm": 101}, "structure": {"cell": {"a": 22.138, "b": 2.729, "c": 6.238, "beta": 100.33}, "sites": [["Zn", "2a", 0, 0, 0], ["Zn", "4i", 0.2769, 0, 0.1766], ["Zn", "4i", 0.3244, 0, 0.8146], ["Ga", "4i", 0.4067, 0, 0.1733], ["Al", "4i", 0.1503, 0, 0.5152], ["Al", "4i", 0.4595, 0, 0.633]], "relaxed_in": "r²SCAN", "starting_structure": "a calculated one from the Alexandria database"}, "ground_state": {"method": "r²SCAN", "program": "dft", "energy_above_hull_meV_per_atom": 88, "magnetic_order": "none"}, "notes_on_the_results": {"notes": ["The free electrons' plasma energy is 6.60 eV (7.1 at 35° from a, 7.0 along b and 5.6 at 25° from c). The plasmon is given for light polarised in the direction in which the crystal conducts best. With the transitions between bands, the lowest plasmon lies at 13.69 eV, where that polarisation's ε₁ rises through zero and ε₂, with the free electrons' part, is 0.35.", "For light polarised in the direction in which the crystal conducts best, the ε₂ of the transitions between bands is already over 1 at 0.3 eV, the lowest energy that is looked at, so no onset is given. A clear window, in which it stays under 1 just above the plasmon, is looked for only where the plasmon lies under 5 eV.", "At 633 nm, depending on the polarisation, the reflectance runs from 81 to 86%, a contrast of 5 points.", "The absorption of a small sphere of it in water has no strong, clear peak between 0.5 and 5 eV, but rises to 54 μm² per μm³ by 5 eV. The sphere's plasmon needs ε₁ near −3.5 and a small ε₂.", "The remaining notes are on the crystal's structure and ground state.", "The crystal's relaxation moved far from the starting structure.", "Started from a learned potential's guess instead, DFT relaxes the crystal into another form, with space group C2/m and 16.33 Å³ per atom, which is 13 meV per atom lower, and which the energy above the hull doesn't count."]}, "run_times": {"this_property": ["r²SCAN single point with independent-particle optics (11 atoms, 384 k-points, 96-point k-mesh for the optics, 107 bands, k·p interpolation between the k-points): 24 s on 16 vCPUs (AMD EPYC)."]}}